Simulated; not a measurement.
{"formula": "Ba2BeH6", "space_group": "P-3m1", "property": "spin–orbit splittings at the band edges", "method": {"name": "r²SCAN with spin–orbit coupling", "program": "dft", "known_error": "In our tests on 11 semiconductors with no atom heavier than tellurium, r²SCAN's split-off energies were typically 5% under the measured ones (in Carrier and Wei, arXiv:cond-mat/0403409), while its gaps are usually too narrow, and its spin splittings have had only one test against measurement (Sakano et al., arXiv:1205.3005)."}, "notes": ["The bands, and so the gap, were made self-consistent with spin–orbit coupling, with no atom moved.", "The crystal has an inversion, which with time reversal keeps every level twofold, so no band's spins are split.", "Coordinates of k are in the reciprocal axes of the conventional cell.", "The remaining notes are on the crystal's structure and ground state.", "The gap in r²SCAN is typically 20 to 30% too narrow, by our tests."], "structure": {"cell": {"a": 5.32, "c": 4.537}, "sites": [["Ba", "2d", "1/3", "2/3", 0.2604], ["Be", "1a", 0, 0, 0], ["H", "6i", 0.1525, 0.8475, 0.7988]], "relaxed_in": "r²SCAN", "starting_structure": "a guess, made by putting other elements into another crystal's structure, and relaxing or resizing it with learned potentials"}, "values": {"r²SCAN_gap_without_the_coupling_eV": 2.56, "r²SCAN_gap_with_the_coupling_eV": 2.56, "valence_top_at": "near k = (0.38, 0, 0.05)", "conduction_bottom_at": "K", "valence_spin_splitting_meV": 0, "valence_spin_splitting_coefficient_α_eV_Å": 0, "conduction_spin_splitting_meV": 0, "conduction_spin_splitting_coefficient_α_eV_Å": 0}, "ground_state": {"method": "r²SCAN", "program": "dft", "energy_above_hull_meV_per_atom": 97, "magnetic_order": "none"}, "notes_on_the_results": {"notes": ["Without the coupling, neither edge is a threefold level that lies clear of the other bands, so no split-off energy is given."]}, "run_times": {"this_property": ["r²SCAN+SOC single point with band energies (9 atoms, 5×5×5 k-mesh, with a search for the band edges over many further k-points): 6 s on 16 vCPUs (Intel Xeon)."]}}